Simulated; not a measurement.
{"formula": "Ba3MgRuIrO9", "space_group": "P-3m1", "property": "core-level shift in X-ray photoemission", "of": {"line": "Ba 3d", "reference": "barium, in space group 229"}, "method": {"name": "r²SCAN without spin–orbit coupling, with a core electron taken out of one atom in a supercell of 180 atoms, and the valence electrons relaxed (ΔSCF). Our own script subtracts the reference crystal's result", "program": "VASP 6.6.1, with our DFT code and pydefect 0.10.1 for a charged supercell's images", "known_error": "Our only tests on magnets were ten lines of Fe, Co, Ni, NiO, Co₃Sn₂S₂, CuBi₂O₄ and VN (to which r²SCAN gives moments), of which divalent Cu's lay 1.5 eV below the measured one, and the others from 0.7 below to 0.4 above, while in ionic oxides without moments most lines were about 1 eV too high."}, "notes": ["The spins were started in the crystal's antiferromagnetic order. The reference, barium, is calculated with no moments allowed, so any shift includes what the moments themselves do.", "The hole leaves the supercell charged. The screening part includes a correction of +0.09 eV for its periodic images, with the electrons' permittivity of 8.4 to 38.8 that our DFT code gives in PBEsol+U.", "Counted from the valence band's top, as the known error's measurements of such crystals are too, a shift tells as much of that top as of the atom's charge. Counted from the Fermi level, as most spectra are, the line would lie higher by up to that top's real distance from the conduction band. The top is r²SCAN's, whose error differs between kinds of state, so a small shift between two crystals with unlike tops may be the functional's.", "The sites of Ba are numbered as the structure lists them, and a value without a site is the mean over its atoms.", "A positive shift is a higher binding energy than the reference's. The initial-state part is from the level's depth in the ground state, and the screening part is positive where the hole is screened less well than in the reference. Satellites, vibrations and surfaces are left out.", "The level's depth is from the crystal's own cell, and the screening part from two runs of the supercell with the same settings, with the hole and without. There the hole's atom is a species of its own, and the others may have softer PAW files.", "The reference was calculated at its measured structure.", "The remaining notes are on the crystal's structure and ground state.", "With spin–orbit coupling a gap in r²SCAN is usually too narrow, so it needn't be nearer the real one than the gap without.", "The magnetic orders were compared without spin–orbit coupling, which is strong on Ru and Ir, and can change which is lowest.", "r²SCAN can choose the wrong magnetic order, or give one to a crystal that really has none."], "caution": "The crystal's structure or ground state is in some doubt; see the notes after the results.", "structure": {"cell": {"a": 5.773, "c": 14.212}, "sites": [["Ba", "2c", 0, 0, 0.2488], ["Ba", "2d", "1/3", "2/3", 0.0883], ["Ba", "2d", "1/3", "2/3", 0.41], ["Mg", "1a", 0, 0, 0], ["Mg", "1b", 0, 0, 0.5], ["Ru", "2d", "1/3", "2/3", 0.6531], ["Ir", "2d", "1/3", "2/3", 0.8448], ["O", "6i", 0.1717, 0.8283, 0.583], ["O", "6i", 0.1709, 0.8291, 0.9181], ["O", "6i", 0.484, 0.516, 0.7498]], "relaxed_in": "r²SCAN", "starting_structure": "a calculated one from the Materials Project"}, "values": {"binding_energy_from_the_valence_band_top_eV": 779.05, "binding_energy_shift_eV": -1.45, "initial_state_part_eV": -2.91, "screening_part_eV": 1.46, "binding_energy_from_the_valence_band_top_by_site_eV": {"Ba1": 779.07, "Ba2": 778.92, "Ba3": 779.17}, "binding_energy_shift_by_site_eV": {"Ba1": -1.43, "Ba2": -1.58, "Ba3": -1.33}, "initial_state_part_by_site_eV": {"Ba1": -2.88, "Ba2": -3.03, "Ba3": -2.83}, "screening_part_by_site_eV": {"Ba1": 1.44, "Ba2": 1.44, "Ba3": 1.5}, "counted_from": "the valence band's top", "reference_counted_from": "the Fermi level"}, "ground_state": {"method": "r²SCAN", "program": "our DFT code", "energy_above_hull_meV_per_atom": 3, "magnetic_order": "antiferromagnetic"}, "notes_on_the_results": {"notes": ["The remaining notes are on the crystal's structure and ground state.", "In its magnetic order, a distortion strains the crystal by up to 0.4% and shifts atoms by up to 0.02 Å, which is averaged out in the structure that is given.", "Without a U, the gap in r²SCAN of a compound with moments on an open d shell can be several times too narrow."]}, "run_times": {"this_property": ["Our DFT code, PBEsol+U DFPT permittivity and Born charges with their ground state (60 atoms, 36 k-points, further k-points of its own for the field's response, spin-polarised): 15 min on 16 vCPUs (AMD EPYC).", "pydefect, image-charge correction: 2 s on 4 vCPUs (AMD EPYC).", "Its runs, timed or not, include those on its reference."]}}